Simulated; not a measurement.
{"formula": "GeSe", "space_group": "Pnma", "property": "core-level binding energy in X-ray photoemission", "of": {"line": "Se 3d5/2"}, "method": {"name": "HSE06 without the valence electrons' spin–orbit coupling, with a core electron taken out of one atom in a supercell of 48 atoms, and the valence electrons relaxed (ΔSCF)", "program": "dft", "known_error": "In our tests without moments, this calculation in HSE06 put 15 measured lines of elements past Ti too low by 0.4 to 2.8 eV, so only differences between one element's crystals should be set against measurements."}, "notes": ["The hole leaves the supercell charged. The DFT code adds 0.15 eV for its periodic images, with the electrons' permittivity of 12.1 to 13.5 that it gives in r²SCAN.", "Counted from the valence band's top, an energy tells as much of that top as of the atom's charge, and a spectrum that is counted from the Fermi level would lie higher.", "The energies are the calculation's own, with no measured line to set their scale. In the supercell, the DFT code's search for a lower state of the electrons was off. Satellites, vibrations and surfaces are left out.", "The remaining notes are on the crystal's structure and ground state.", "A real form can lie above another if it is made at high pressure or temperature. DFT can also misrank two forms, as r²SCAN puts rutile above anatase, and hcp Co above bcc."], "caution": "The crystal's structure or ground state is in some doubt; see the notes after the results.", "values": {"binding_energy_from_the_valence_band_top_eV": 53.09, "counted_from": "the valence band's top"}, "structure": {"cell": {"a": 10.957, "b": 3.798, "c": 4.547}, "sites": [["Ge", "4c", 0.1242, 0.25, 0.1164], ["Se", "4c", 0.3518, 0.25, 0.9896]], "relaxed_in": "r²SCAN+rVV10", "starting_structure": "a measured one from the Crystallography Open Database"}, "ground_state": {"method": "r²SCAN+rVV10", "program": "dft", "energy_above_hull_meV_per_atom": 29, "magnetic_order": "none"}, "notes_on_the_results": {"notes": ["The same calculation in plain r²SCAN gives 54.25 eV. Part of that difference is the core's own, and alike in all of the element's crystals.", "The remaining notes are on the crystal's structure and ground state.", "The crystal lies 29 meV per atom above another structure of this formula, one from Alexandria in space group R-3m.", "At its size, the gap in r²SCAN+rVV10 is typically 20 to 40% too narrow, by our tests, and can be under half the real one."]}, "run_times": {"this_property": ["HSE06 single point (8 atoms, 48 k-points): 18 s on 16 vCPUs (AMD EPYC).", "r²SCAN DFPT permittivity and Born charges with their ground state (8 atoms, 168 k-points, 840-point k-mesh for the density and further k-points of its own for the field's response): 94 s on 16 vCPUs (AMD EPYC).", "pydefect, image-charge correction: 2 s on 4 vCPUs (Intel Xeon).", "HSE06 ΔSCF core-level binding energy from a ground state and a spin-polarised core-hole run (48 atoms, 8 k-points): 72 min on 32 vCPUs (Intel Xeon).", "r²SCAN+rVV10 single point (8 atoms, 48 k-points): 13 s on 4 vCPUs (Intel Xeon).", "r²SCAN single point (8 atoms, 48 k-points): 14 s on 4 vCPUs (Intel Xeon).", "r²SCAN ΔSCF core-level binding energy from a ground state and a spin-polarised core-hole run (48 atoms, 8 k-points): 2.2 min on 16 vCPUs (AMD EPYC).", "Together these used 40 vCPU-hours."]}}